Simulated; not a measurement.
{"formula": "Y8PtAs3Se4", "space_group": "R-3m", "property": "magnetic moments under pressure", "method": {"name": "r²SCAN, from cells of slightly less and more volume with the shape and atoms relaxed, at 0 K", "program": "dft", "known_error": "In our tests of r²SCAN on three strongly magnetic metals, the net moment's fall with pressure was within 12% of the measured one in two of them, but three times too small in YFe₂, and in 29 crystals whose d ln m/d ln V was 1 or more, another meta-GGA found no magnetic order in half, and typically differed by a factor of two in the rest."}, "notes": ["The values leave out spin–orbit coupling."], "caution": "Some of these results are doubtful; see the notes after them.", "values": {"log_moment_slope_with_log_volume": null, "hydrostatic_bulk_modulus_GPa": 72.6}, "structure": {"cell": {"a": 8.18, "c": 20.275}, "sites": [["Y", "6c", 0, 0, 0.2544], ["Y", "18h", 0.1638, 0.8362, 0.079], ["Pt", "3a", 0, 0, 0], ["As", "9e", 0.5, 0, 0], ["Se", "3b", 0, 0, 0.5], ["Se", "9d", 0.5, 0, 0.5]], "relaxed_in": "r²SCAN", "starting_structure": "a calculated one from the Alexandria database"}, "ground_state": {"method": "r²SCAN", "program": "dft", "energy_above_hull_meV_per_atom": 31, "magnetic_order": "ferromagnetic", "kind_of_order_is_decided_in_this_method": false}, "notes_on_the_results": {"notes": ["With 2% less and more volume (steps of 0.02 in ln V), and the shape and atoms relaxed, in the same magnetic order, the pressure changes by +1.58 and −1.33 GPa, which is a bulk modulus of 72.6 GPa. Each 1% of volume changes a by 0.36% and c by 0.29%.", "The integral of the spin density's size, which is 0.06 μB per atom, changes by −26.06% when squeezed and by +70.86% when stretched. Those make no single slope, as where the spin state changes. The squeezed side alone gives a d ln m/d ln V of 13.03 and the stretched side 35.43, and neither counts as a result.", "The remaining notes are on the crystal's structure and ground state.", "The magnetic order is undecided, since the lowest states are too close to rank with confidence. DFT often gives a metal weak moments that the real one lacks, so this one's may not be real."]}, "run_times": {"this_property": ["r²SCAN relaxation in a fixed cell, 7 runs (16 atoms, 6×6×6 k-mesh, spin-polarised): from 48 s (2 steps) to 1.8 min (4 steps) on 16 vCPUs (Intel Xeon), summing to 8.3 min."]}}